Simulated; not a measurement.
{"formula": "C14H13BrClN3O3", "space_group": "P-1", "property": "spin–orbit splittings at the band edges", "method": {"name": "r²SCAN with spin–orbit coupling", "program": "dft", "known_error": "In our tests on 11 semiconductors with no atom heavier than tellurium, r²SCAN's split-off energies were typically 5% under the measured ones (in Carrier and Wei, arXiv:cond-mat/0403409), while its gaps are usually too narrow, and its spin splittings have had only one test against measurement (Sakano et al., arXiv:1205.3005)."}, "notes": ["The bands, and so the gap, were made self-consistent with spin–orbit coupling, with no atom moved.", "The crystal has an inversion, which with time reversal keeps every level twofold, so no band's spins are split.", "Coordinates of k are in the reciprocal axes of the conventional cell.", "The remaining notes are on the crystal's structure and ground state.", "In a crystal of molecules, the gap in r²SCAN+rVV10 was typically 35 to 45% narrower than by G₀W₀ in our tests."], "values": {"r²SCAN_gap_without_the_coupling_eV": 2.28, "r²SCAN_gap_with_the_coupling_eV": 2.28, "valence_top_at": "zone-boundary point k = (0.5, 0.5, 0)", "conduction_bottom_at": "zone-boundary point k = (0.5, 0, 0.5)", "valence_spin_splitting_meV": 0, "valence_spin_splitting_coefficient_α_eV_Å": 0, "conduction_spin_splitting_meV": 0, "conduction_spin_splitting_coefficient_α_eV_Å": 0}, "structure": {"cell": {"a": 7.223, "b": 8.513, "c": 12.092, "alpha": 81.13, "beta": 76.9, "gamma": 84.14}, "sites": [["C", "2i", 0.0137, 0.3656, 0.3184], ["C", "2i", 0.0293, 0.1905, 0.1742], ["C", "2i", 0.0673, 0.3368, 0.2041], ["C", "2i", 0.0594, 0.9222, 0.7386], ["C", "2i", 0.0715, 0.7506, 0.5985], ["C", "2i", 0.1087, 0.8954, 0.6252], ["C", "2i", 0.1597, 0.4586, 0.1188], ["C", "2i", 0.3514, 0.5137, 0.8229], ["C", "2i", 0.3833, 0.8697, 0.1081], ["C", "2i", 0.3853, 0.2905, 0.4587], ["C", "2i", 0.4201, 0.1088, 0.3337], ["C", "2i", 0.4544, 0.637, 0.7361], ["C", "2i", 0.4796, 0.4019, 0.3745], ["C", "2i", 0.4864, 0.7872, 0.7571], ["H", "2i", 0.0396, 0.4787, 0.3407], ["H", "2i", 0.1383, 0.2531, 0.0171], ["H", "2i", 0.18, 0.5714, 0.1456], ["H", "2i", 0.1814, 0.9843, 0.5595], ["H", "2i", 0.1744, 0.9026, 0.0252], ["H", "2i", 0.3075, 0.8195, 0.1933], ["H", "2i", 0.3159, 0.6535, 0.9588], ["H", "2i", 0.3296, 0.3174, 0.5456], ["H", "2i", 0.3896, 0.9977, 0.1059], ["H", "2i", 0.3956, -0.0104, 0.3209], ["H", "2i", 0.4372, 0.8268, 0.8405], ["H", "2i", 0.5275, 0.8139, 0.092], ["H", "2i", 0.4981, 0.4819, 0.6073], ["O", "2i", 0.073, 0.1592, 0.0653], ["O", "2i", 0.2937, 0.8381, 0.0209], ["O", "2i", 0.314, 0.3896, 0.7962], ["N", "2i", 0.2148, 0.4318, 0.0138], ["N", "2i", 0.3035, 0.5451, 0.9342], ["N", "2i", 0.3564, 0.1457, 0.4394], ["Br", "2i", 0.1291, 0.1125, 0.7763], ["Cl", "2i", 0.136, 0.7164, 0.4563]], "relaxed_in": "r²SCAN+rVV10", "starting_structure": "a measured one from the Crystallography Open Database"}, "ground_state": {"method": "r²SCAN+rVV10", "program": "dft", "energy_above_hull_meV_per_atom": 330, "magnetic_order": "none"}, "notes_on_the_results": {"notes": ["Without the coupling, neither edge is a threefold level that lies clear of the other bands, so no split-off energy is given.", "The remaining notes are on the crystal's structure and ground state.", "Its volume ends 7% smaller than in the measured structure from which it began. The calculation leaves out thermal and zero-point expansion."]}, "run_times": {"this_property": ["r²SCAN single point, 2 runs (70 atoms): 18 s (18 k-points) and 54 s (60 k-points) on 16 vCPUs (Intel Xeon).", "r²SCAN single point with band energies, 2 runs (70 atoms, 18 k-points): 34 s (bands at 86 k-points) and 37 s (bands at 46 k-points) on 16 vCPUs (Intel Xeon).", "r²SCAN+SOC single point with band energies (70 atoms, 18 k-points, with a search for the band edges over many further k-points): 23 s on 16 vCPUs (AMD EPYC).", "Together these used 44 vCPU-minutes."]}}